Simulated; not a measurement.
{"series": "Oxygen vacancies in amorphous In–Ga–Zn oxides with In:Ga = 1:3", "what_changes": "Zn's share of the cations, and the rate of cooling where the members' names differ in it", "about": "These values are gathered from the members' own records, and the series may have further members that aren't given here. A pair of members is compared in the methods that have both. The methods disagree on it if two put it in opposite orders, each by more than any stated margin, and it's otherwise too close to tell if one is within that margin. Signs are counted likewise. A percentage is null where the mean size is within the margin. Agreement between methods doesn't show that they're right.", "quantities": [{"quantity": "the share of sites that aren't at charge +2 with the Fermi level at the conduction edge, before any hop, in %", "methods_and_checks": ["Plane-wave PAW DFT, in periodic amorphous cells of about 72 metal atoms that a learned potential quenched and r²SCAN relaxed. r²SCAN found the structures, and the hybrids are single points there. DD-PBE0 has 1/ε∞ of exact exchange, and HISS is a double range-separated hybrid. \"HSE06, relaxed\" is no single point, but has each structure converged again in HSE06. At each charge DFT relaxed starting structures about the site, and for a full shell that stayed there a learned potential proposed more. The lowest form at the site was taken, which needn't be the lowest in the cell. Where hops were searched, it then settled, step by step, into any lower minimum that it reaches with its electrons kept, either over less than 0.2 eV or, if that minimum is no hop away, by a way no higher than its lowest hop. Values are for the settled form unless they say otherwise. A vacancy lies at that O site of the perfect film which is left over when all O are matched to those by the least movement, so it can move while trapped electrons stay on some of the same metals. An ionised one often settles at another site, and its main level then includes that move. Annealing, which wasn't done, would let an ionised one find lower sites and the glass close up further about it, and so raise its levels. A formation energy has the Fermi level at the conduction edge, counts O from ½O₂ and H from ½H₂ at rest, and has Kumagai and Oba's correction for a charge's images. A level (q/q′) is the Fermi level at which those charges tie. Levels are counted from the same method's conduction edge in the perfect cell, with its atoms at rest, so a negative one is in the gap and a positive one in the band. A site that traps nothing in r²SCAN counts as a donor in the hybrids too, in which no search was made. From each method's conduction edge, 29 levels lay on average 0.57 eV higher in r²SCAN than in the RPA with G₀W₀'s edge, and 0.40 higher in HSE06 (19 and 14% of G₀W₀'s gap). DD-PBE0's and HISS's differed from the RPA's by 2 and 5% of it (root mean squares), though their gaps are 17% wider. In a larger sample r²SCAN's offset from the RPA was about 60% greater in Ga₂O₃ than in In-rich films, and HSE06's 35% (from seven and eight levels), so both probably understate a fall in levels with Ga. Shallow forms may ionise in a larger cell, and are commonest in films with little Ga. We found no measured thermodynamic level or formation energy of this defect in an amorphous film, so those and their trends with composition are unchecked. In crystalline ZnO, each method makes the vacancy deep, with no stable +1 charge, as is observed. Its filled level's depth there was 32% (1.0 eV) less than its absorption peak's energy in HSE06, which misses our bar of 0.8 eV, and 9 to 11% less in DD-PBE0 and HISS. With no bar set, 53 neutral vacancies' filled levels in amorphous InGaZnO₄ were compared with the mean optical depths of states in two sorts of transistor, which were put down to vacancies only by comparison with DFT. On average HSE06's were 17 and 31% too shallow, DD-PBE0's 36 and 13% too deep, and HISS's within 15%. HSE06's gap of amorphous InGaZnO₄ is 21% under measured ones, and DD-PBE0's and HISS's are 8 to 9% over."], "members": [{"member": "In:Ga:Zn = 1:3:2, cooled at 10 K/ps", "note": "Of 32 sites.", "r²SCAN": 47.0, "HSE06": 78.0, "DD-PBE0": 97.0, "HISS": 88.0}, {"member": "In:Ga:Zn = 1:3:6, cooled at 10 K/ps", "note": "Of 32 sites.", "r²SCAN": 25.0, "HSE06": 53.0, "DD-PBE0": 94.0, "HISS": 78.0}], "agreement": {"margin": 12.0, "all methods": {"on_each_member's_sign": {"agree": 2, "disagree": 0}, "on_each_pair's_order": {"agree": 0, "disagree": 0, "too_close_to_tell": 1}}, "HSE06 against r²SCAN": {"on_each_member's_sign": {"agree": 2, "disagree": 0}, "on_each_pair's_order": {"agree": 1, "disagree": 0}, "mean_difference": 29.5, "mean_absolute_difference_as_percent_of_the_mean_size": 81.9, "mean_absolute_difference_in_changes_between_members_as_percent_of_their_mean_size": 13.6}, "DD-PBE0 against r²SCAN": {"on_each_member's_sign": {"agree": 2, "disagree": 0}, "on_each_pair's_order": {"agree": 0, "disagree": 0, "too_close_to_tell": 1}, "mean_difference": 59.5, "mean_absolute_difference_as_percent_of_the_mean_size": 165.3, "mean_absolute_difference_in_changes_between_members_as_percent_of_their_mean_size": 86.4}, "HISS against r²SCAN": {"on_each_member's_sign": {"agree": 2, "disagree": 0}, "on_each_pair's_order": {"agree": 0, "disagree": 0, "too_close_to_tell": 1}, "mean_difference": 47.0, "mean_absolute_difference_as_percent_of_the_mean_size": 130.6, "mean_absolute_difference_in_changes_between_members_as_percent_of_their_mean_size": 54.5}}}, {"quantity": "the mean over sites of the level (+2/0) from the conduction edge, in eV", "methods_and_checks": ["Plane-wave PAW DFT, in periodic amorphous cells of about 72 metal atoms that a learned potential quenched and r²SCAN relaxed. r²SCAN found the structures, and the hybrids are single points there. DD-PBE0 has 1/ε∞ of exact exchange, and HISS is a double range-separated hybrid. \"HSE06, relaxed\" is no single point, but has each structure converged again in HSE06. At each charge DFT relaxed starting structures about the site, and for a full shell that stayed there a learned potential proposed more. The lowest form at the site was taken, which needn't be the lowest in the cell. Where hops were searched, it then settled, step by step, into any lower minimum that it reaches with its electrons kept, either over less than 0.2 eV or, if that minimum is no hop away, by a way no higher than its lowest hop. Values are for the settled form unless they say otherwise. A vacancy lies at that O site of the perfect film which is left over when all O are matched to those by the least movement, so it can move while trapped electrons stay on some of the same metals. An ionised one often settles at another site, and its main level then includes that move. Annealing, which wasn't done, would let an ionised one find lower sites and the glass close up further about it, and so raise its levels. A formation energy has the Fermi level at the conduction edge, counts O from ½O₂ and H from ½H₂ at rest, and has Kumagai and Oba's correction for a charge's images. A level (q/q′) is the Fermi level at which those charges tie. Levels are counted from the same method's conduction edge in the perfect cell, with its atoms at rest, so a negative one is in the gap and a positive one in the band. A site that has no such form, as one that traps nothing, has no value. Two sites of a cell that give the same values, as where they lead to one form, count once. The methods share their sites, so they can agree on a difference that is only the sites' scatter, and the margin is only about one standard error of a difference. From each method's conduction edge, 29 levels lay on average 0.57 eV higher in r²SCAN than in the RPA with G₀W₀'s edge, and 0.40 higher in HSE06 (19 and 14% of G₀W₀'s gap). DD-PBE0's and HISS's differed from the RPA's by 2 and 5% of it (root mean squares), though their gaps are 17% wider. In a larger sample r²SCAN's offset from the RPA was about 60% greater in Ga₂O₃ than in In-rich films, and HSE06's 35% (from seven and eight levels), so both probably understate a fall in levels with Ga. Shallow forms may ionise in a larger cell, and are commonest in films with little Ga. We found no measured thermodynamic level or formation energy of this defect in an amorphous film, so those and their trends with composition are unchecked. In crystalline ZnO, each method makes the vacancy deep, with no stable +1 charge, as is observed. Its filled level's depth there was 32% (1.0 eV) less than its absorption peak's energy in HSE06, which misses our bar of 0.8 eV, and 9 to 11% less in DD-PBE0 and HISS. With no bar set, 53 neutral vacancies' filled levels in amorphous InGaZnO₄ were compared with the mean optical depths of states in two sorts of transistor, which were put down to vacancies only by comparison with DFT. On average HSE06's were 17 and 31% too shallow, DD-PBE0's 36 and 13% too deep, and HISS's within 15%. HSE06's gap of amorphous InGaZnO₄ is 21% under measured ones, and DD-PBE0's and HISS's are 8 to 9% over."], "members": [{"member": "In:Ga:Zn = 1:3:2, cooled at 10 K/ps", "note": "Over 32 of 32 sites, with a standard error of about 0.07.", "r²SCAN": 0.01, "HSE06": -0.25, "DD-PBE0": -0.72, "HISS": -0.59, "HSE06, relaxed": -0.28}, {"member": "In:Ga:Zn = 1:3:6, cooled at 10 K/ps", "note": "Over 30 of 32 sites, with a standard error of about 0.06. At 3 of those 30 sites it rests on a form that is shallow in r²SCAN, with a filled level over the conduction edge or within 0.3 eV of it, and half or more of such forms ionised in a larger cell.", "r²SCAN": 0.18, "HSE06": -0.05, "DD-PBE0": -0.48, "HISS": -0.33, "HSE06, relaxed": -0.08}], "agreement": {"margin": 0.1, "all methods": {"on_each_member's_sign": {"agree": 0, "disagree": 1, "too_close_to_tell": 1}, "on_each_pair's_order": {"agree": 1, "disagree": 0}}, "HSE06 against r²SCAN": {"on_each_member's_sign": {"agree": 0, "disagree": 0, "too_close_to_tell": 2}, "on_each_pair's_order": {"agree": 1, "disagree": 0}, "mean_difference": -0.245, "mean_absolute_difference_as_percent_of_the_mean_size": null, "mean_absolute_difference_in_changes_between_members_as_percent_of_their_mean_size": 17.6}, "DD-PBE0 against r²SCAN": {"on_each_member's_sign": {"agree": 0, "disagree": 1, "too_close_to_tell": 1}, "on_each_pair's_order": {"agree": 1, "disagree": 0}, "mean_difference": -0.695, "mean_absolute_difference_as_percent_of_the_mean_size": null, "mean_absolute_difference_in_changes_between_members_as_percent_of_their_mean_size": 41.2}, "HISS against r²SCAN": {"on_each_member's_sign": {"agree": 0, "disagree": 1, "too_close_to_tell": 1}, "on_each_pair's_order": {"agree": 1, "disagree": 0}, "mean_difference": -0.555, "mean_absolute_difference_as_percent_of_the_mean_size": null, "mean_absolute_difference_in_changes_between_members_as_percent_of_their_mean_size": 52.9}, "HSE06, relaxed against r²SCAN": {"on_each_member's_sign": {"agree": 0, "disagree": 0, "too_close_to_tell": 2}, "on_each_pair's_order": {"agree": 1, "disagree": 0}, "mean_difference": -0.275, "mean_absolute_difference_as_percent_of_the_mean_size": null, "mean_absolute_difference_in_changes_between_members_as_percent_of_their_mean_size": 17.6}}}, {"quantity": "the mean over sites of the level (+2/0) from the conduction edge once each charge has made the most downhill of its lowest few hops, if any, in eV", "methods_and_checks": ["Plane-wave PAW DFT, in periodic amorphous cells of about 72 metal atoms that a learned potential quenched and r²SCAN relaxed. r²SCAN found the structures, and the hybrids are single points there. DD-PBE0 has 1/ε∞ of exact exchange, and HISS is a double range-separated hybrid. \"HSE06, relaxed\" is no single point, but has each structure converged again in HSE06. At each charge DFT relaxed starting structures about the site, and for a full shell that stayed there a learned potential proposed more. The lowest form at the site was taken, which needn't be the lowest in the cell. Where hops were searched, it then settled, step by step, into any lower minimum that it reaches with its electrons kept, either over less than 0.2 eV or, if that minimum is no hop away, by a way no higher than its lowest hop. Values are for the settled form unless they say otherwise. A vacancy lies at that O site of the perfect film which is left over when all O are matched to those by the least movement, so it can move while trapped electrons stay on some of the same metals. An ionised one often settles at another site, and its main level then includes that move. Annealing, which wasn't done, would let an ionised one find lower sites and the glass close up further about it, and so raise its levels. A formation energy has the Fermi level at the conduction edge, counts O from ½O₂ and H from ½H₂ at rest, and has Kumagai and Oba's correction for a charge's images. A level (q/q′) is the Fermi level at which those charges tie. Levels are counted from the same method's conduction edge in the perfect cell, with its atoms at rest, so a negative one is in the gap and a positive one in the band. A site that has no such form, as one that traps nothing, has no value. Two sites of a cell that give the same values, as where they lead to one form, count once. The methods share their sites, so they can agree on a difference that is only the sites' scatter, and the margin is only about one standard error of a difference. From each method's conduction edge, 29 levels lay on average 0.57 eV higher in r²SCAN than in the RPA with G₀W₀'s edge, and 0.40 higher in HSE06 (19 and 14% of G₀W₀'s gap). DD-PBE0's and HISS's differed from the RPA's by 2 and 5% of it (root mean squares), though their gaps are 17% wider. In a larger sample r²SCAN's offset from the RPA was about 60% greater in Ga₂O₃ than in In-rich films, and HSE06's 35% (from seven and eight levels), so both probably understate a fall in levels with Ga. Shallow forms may ionise in a larger cell, and are commonest in films with little Ga. We found no measured thermodynamic level or formation energy of this defect in an amorphous film, so those and their trends with composition are unchecked. In crystalline ZnO, each method makes the vacancy deep, with no stable +1 charge, as is observed. Its filled level's depth there was 32% (1.0 eV) less than its absorption peak's energy in HSE06, which misses our bar of 0.8 eV, and 9 to 11% less in DD-PBE0 and HISS. With no bar set, 53 neutral vacancies' filled levels in amorphous InGaZnO₄ were compared with the mean optical depths of states in two sorts of transistor, which were put down to vacancies only by comparison with DFT. On average HSE06's were 17 and 31% too shallow, DD-PBE0's 36 and 13% too deep, and HISS's within 15%. HSE06's gap of amorphous InGaZnO₄ is 21% under measured ones, and DD-PBE0's and HISS's are 8 to 9% over."], "members": [{"member": "In:Ga:Zn = 1:3:2, cooled at 10 K/ps", "note": "Over 29 of 32 sites, with a standard error of about 0.07.", "r²SCAN": 0.12, "HSE06": -0.11, "DD-PBE0": -0.57, "HISS": -0.43, "HSE06, relaxed": -0.14}, {"member": "In:Ga:Zn = 1:3:6, cooled at 10 K/ps", "note": "Over 29 of 32 sites, with a standard error of about 0.06. At 3 of those 29 sites it rests on a form that is shallow in r²SCAN, with a filled level over the conduction edge or within 0.3 eV of it, and half or more of such forms ionised in a larger cell.", "r²SCAN": 0.21, "HSE06": -0.01, "DD-PBE0": -0.43, "HISS": -0.27, "HSE06, relaxed": -0.04}], "agreement": {"margin": 0.1, "all methods": {"on_each_member's_sign": {"agree": 0, "disagree": 2}, "on_each_pair's_order": {"agree": 0, "disagree": 0, "too_close_to_tell": 1}}, "HSE06 against r²SCAN": {"on_each_member's_sign": {"agree": 0, "disagree": 1, "too_close_to_tell": 1}, "on_each_pair's_order": {"agree": 0, "disagree": 0, "too_close_to_tell": 1}, "mean_difference": -0.225, "mean_absolute_difference_as_percent_of_the_mean_size": 136.4, "mean_absolute_difference_in_changes_between_members_as_percent_of_their_mean_size": null}, "DD-PBE0 against r²SCAN": {"on_each_member's_sign": {"agree": 0, "disagree": 2}, "on_each_pair's_order": {"agree": 0, "disagree": 0, "too_close_to_tell": 1}, "mean_difference": -0.665, "mean_absolute_difference_as_percent_of_the_mean_size": 403.0, "mean_absolute_difference_in_changes_between_members_as_percent_of_their_mean_size": null}, "HISS against r²SCAN": {"on_each_member's_sign": {"agree": 0, "disagree": 2}, "on_each_pair's_order": {"agree": 0, "disagree": 0, "too_close_to_tell": 1}, "mean_difference": -0.515, "mean_absolute_difference_as_percent_of_the_mean_size": 312.1, "mean_absolute_difference_in_changes_between_members_as_percent_of_their_mean_size": null}, "HSE06, relaxed against r²SCAN": {"on_each_member's_sign": {"agree": 0, "disagree": 1, "too_close_to_tell": 1}, "on_each_pair's_order": {"agree": 0, "disagree": 0, "too_close_to_tell": 1}, "mean_difference": -0.255, "mean_absolute_difference_as_percent_of_the_mean_size": 154.5, "mean_absolute_difference_in_changes_between_members_as_percent_of_their_mean_size": null}}}, {"quantity": "the mean over sites of the level (+2/0) from the conduction edge with both charges at the chosen site, before any settling elsewhere, in eV", "methods_and_checks": ["Plane-wave PAW DFT, in periodic amorphous cells of about 72 metal atoms that a learned potential quenched and r²SCAN relaxed. r²SCAN found the structures, and the hybrids are single points there. DD-PBE0 has 1/ε∞ of exact exchange, and HISS is a double range-separated hybrid. \"HSE06, relaxed\" is no single point, but has each structure converged again in HSE06. At each charge DFT relaxed starting structures about the site, and for a full shell that stayed there a learned potential proposed more. The lowest form at the site was taken, which needn't be the lowest in the cell. Where hops were searched, it then settled, step by step, into any lower minimum that it reaches with its electrons kept, either over less than 0.2 eV or, if that minimum is no hop away, by a way no higher than its lowest hop. Values are for the settled form unless they say otherwise. A vacancy lies at that O site of the perfect film which is left over when all O are matched to those by the least movement, so it can move while trapped electrons stay on some of the same metals. An ionised one often settles at another site, and its main level then includes that move. Annealing, which wasn't done, would let an ionised one find lower sites and the glass close up further about it, and so raise its levels. A formation energy has the Fermi level at the conduction edge, counts O from ½O₂ and H from ½H₂ at rest, and has Kumagai and Oba's correction for a charge's images. A level (q/q′) is the Fermi level at which those charges tie. Levels are counted from the same method's conduction edge in the perfect cell, with its atoms at rest, so a negative one is in the gap and a positive one in the band. A site that has no such form, as one that traps nothing, has no value. Two sites of a cell that give the same values, as where they lead to one form, count once. The methods share their sites, so they can agree on a difference that is only the sites' scatter, and the margin is only about one standard error of a difference. From each method's conduction edge, 29 levels lay on average 0.57 eV higher in r²SCAN than in the RPA with G₀W₀'s edge, and 0.40 higher in HSE06 (19 and 14% of G₀W₀'s gap). DD-PBE0's and HISS's differed from the RPA's by 2 and 5% of it (root mean squares), though their gaps are 17% wider. In a larger sample r²SCAN's offset from the RPA was about 60% greater in Ga₂O₃ than in In-rich films, and HSE06's 35% (from seven and eight levels), so both probably understate a fall in levels with Ga. Shallow forms may ionise in a larger cell, and are commonest in films with little Ga. We found no measured thermodynamic level or formation energy of this defect in an amorphous film, so those and their trends with composition are unchecked. In crystalline ZnO, each method makes the vacancy deep, with no stable +1 charge, as is observed. Its filled level's depth there was 32% (1.0 eV) less than its absorption peak's energy in HSE06, which misses our bar of 0.8 eV, and 9 to 11% less in DD-PBE0 and HISS. With no bar set, 53 neutral vacancies' filled levels in amorphous InGaZnO₄ were compared with the mean optical depths of states in two sorts of transistor, which were put down to vacancies only by comparison with DFT. On average HSE06's were 17 and 31% too shallow, DD-PBE0's 36 and 13% too deep, and HISS's within 15%. HSE06's gap of amorphous InGaZnO₄ is 21% under measured ones, and DD-PBE0's and HISS's are 8 to 9% over."], "members": [{"member": "In:Ga:Zn = 1:3:2, cooled at 10 K/ps", "note": "Over 29 of 32 sites, with a standard error of about 0.07.", "r²SCAN": -0.12, "HSE06": -0.39, "DD-PBE0": -0.86, "HISS": -0.74, "HSE06, relaxed": -0.42}, {"member": "In:Ga:Zn = 1:3:6, cooled at 10 K/ps", "note": "Over 30 of 32 sites, with a standard error of about 0.06. At 3 of those 30 sites it rests on a form that is shallow in r²SCAN, with a filled level over the conduction edge or within 0.3 eV of it, and half or more of such forms ionised in a larger cell.", "r²SCAN": 0.01, "HSE06": -0.24, "DD-PBE0": -0.67, "HISS": -0.54, "HSE06, relaxed": -0.26}], "agreement": {"margin": 0.1, "all methods": {"on_each_member's_sign": {"agree": 1, "disagree": 0, "too_close_to_tell": 1}, "on_each_pair's_order": {"agree": 1, "disagree": 0}}, "HSE06 against r²SCAN": {"on_each_member's_sign": {"agree": 1, "disagree": 0, "too_close_to_tell": 1}, "on_each_pair's_order": {"agree": 1, "disagree": 0}, "mean_difference": -0.26, "mean_absolute_difference_as_percent_of_the_mean_size": null, "mean_absolute_difference_in_changes_between_members_as_percent_of_their_mean_size": 15.4}, "DD-PBE0 against r²SCAN": {"on_each_member's_sign": {"agree": 1, "disagree": 0, "too_close_to_tell": 1}, "on_each_pair's_order": {"agree": 1, "disagree": 0}, "mean_difference": -0.71, "mean_absolute_difference_as_percent_of_the_mean_size": null, "mean_absolute_difference_in_changes_between_members_as_percent_of_their_mean_size": 46.2}, "HISS against r²SCAN": {"on_each_member's_sign": {"agree": 1, "disagree": 0, "too_close_to_tell": 1}, "on_each_pair's_order": {"agree": 1, "disagree": 0}, "mean_difference": -0.585, "mean_absolute_difference_as_percent_of_the_mean_size": null, "mean_absolute_difference_in_changes_between_members_as_percent_of_their_mean_size": 53.8}, "HSE06, relaxed against r²SCAN": {"on_each_member's_sign": {"agree": 1, "disagree": 0, "too_close_to_tell": 1}, "on_each_pair's_order": {"agree": 1, "disagree": 0}, "mean_difference": -0.285, "mean_absolute_difference_as_percent_of_the_mean_size": null, "mean_absolute_difference_in_changes_between_members_as_percent_of_their_mean_size": 23.1}}}, {"quantity": "the mean over sites of the formation energy at charge +2, in eV", "methods_and_checks": ["Plane-wave PAW DFT, in periodic amorphous cells of about 72 metal atoms that a learned potential quenched and r²SCAN relaxed. r²SCAN found the structures, and the hybrids are single points there. DD-PBE0 has 1/ε∞ of exact exchange, and HISS is a double range-separated hybrid. \"HSE06, relaxed\" is no single point, but has each structure converged again in HSE06. At each charge DFT relaxed starting structures about the site, and for a full shell that stayed there a learned potential proposed more. The lowest form at the site was taken, which needn't be the lowest in the cell. Where hops were searched, it then settled, step by step, into any lower minimum that it reaches with its electrons kept, either over less than 0.2 eV or, if that minimum is no hop away, by a way no higher than its lowest hop. Values are for the settled form unless they say otherwise. A vacancy lies at that O site of the perfect film which is left over when all O are matched to those by the least movement, so it can move while trapped electrons stay on some of the same metals. An ionised one often settles at another site, and its main level then includes that move. Annealing, which wasn't done, would let an ionised one find lower sites and the glass close up further about it, and so raise its levels. A formation energy has the Fermi level at the conduction edge, counts O from ½O₂ and H from ½H₂ at rest, and has Kumagai and Oba's correction for a charge's images. A level (q/q′) is the Fermi level at which those charges tie. Levels are counted from the same method's conduction edge in the perfect cell, with its atoms at rest, so a negative one is in the gap and a positive one in the band. A site that has no such form, as one that traps nothing, has no value. Two sites of a cell that give the same values, as where they lead to one form, count once. The methods share their sites, so they can agree on a difference that is only the sites' scatter, and the margin is only about one standard error of a difference. From each method's conduction edge, 29 levels lay on average 0.57 eV higher in r²SCAN than in the RPA with G₀W₀'s edge, and 0.40 higher in HSE06 (19 and 14% of G₀W₀'s gap). DD-PBE0's and HISS's differed from the RPA's by 2 and 5% of it (root mean squares), though their gaps are 17% wider. In a larger sample r²SCAN's offset from the RPA was about 60% greater in Ga₂O₃ than in In-rich films, and HSE06's 35% (from seven and eight levels), so both probably understate a fall in levels with Ga. Shallow forms may ionise in a larger cell, and are commonest in films with little Ga. We found no measured thermodynamic level or formation energy of this defect in an amorphous film, so those and their trends with composition are unchecked. In crystalline ZnO, each method makes the vacancy deep, with no stable +1 charge, as is observed. Its filled level's depth there was 32% (1.0 eV) less than its absorption peak's energy in HSE06, which misses our bar of 0.8 eV, and 9 to 11% less in DD-PBE0 and HISS. With no bar set, 53 neutral vacancies' filled levels in amorphous InGaZnO₄ were compared with the mean optical depths of states in two sorts of transistor, which were put down to vacancies only by comparison with DFT. On average HSE06's were 17 and 31% too shallow, DD-PBE0's 36 and 13% too deep, and HISS's within 15%. HSE06's gap of amorphous InGaZnO₄ is 21% under measured ones, and DD-PBE0's and HISS's are 8 to 9% over."], "members": [{"member": "In:Ga:Zn = 1:3:2, cooled at 10 K/ps", "note": "Over 32 of 32 sites, with a standard error of about 0.12.", "r²SCAN": 3.79, "HSE06": 4.13, "DD-PBE0": 5.16, "HISS": 5.25, "HSE06, relaxed": 4.19}, {"member": "In:Ga:Zn = 1:3:6, cooled at 10 K/ps", "note": "Over 30 of 32 sites, with a standard error of about 0.12.", "r²SCAN": 3.46, "HSE06": 3.78, "DD-PBE0": 4.73, "HISS": 4.77, "HSE06, relaxed": 3.83}], "agreement": {"margin": 0.18, "all methods": {"on_each_member's_sign": {"agree": 2, "disagree": 0}, "on_each_pair's_order": {"agree": 1, "disagree": 0}}, "HSE06 against r²SCAN": {"on_each_member's_sign": {"agree": 2, "disagree": 0}, "on_each_pair's_order": {"agree": 1, "disagree": 0}, "mean_difference": 0.33, "mean_absolute_difference_as_percent_of_the_mean_size": 9.1, "mean_absolute_difference_in_changes_between_members_as_percent_of_their_mean_size": 6.1}, "DD-PBE0 against r²SCAN": {"on_each_member's_sign": {"agree": 2, "disagree": 0}, "on_each_pair's_order": {"agree": 1, "disagree": 0}, "mean_difference": 1.32, "mean_absolute_difference_as_percent_of_the_mean_size": 36.4, "mean_absolute_difference_in_changes_between_members_as_percent_of_their_mean_size": 30.3}, "HISS against r²SCAN": {"on_each_member's_sign": {"agree": 2, "disagree": 0}, "on_each_pair's_order": {"agree": 1, "disagree": 0}, "mean_difference": 1.38, "mean_absolute_difference_as_percent_of_the_mean_size": 38.2, "mean_absolute_difference_in_changes_between_members_as_percent_of_their_mean_size": 45.5}, "HSE06, relaxed against r²SCAN": {"on_each_member's_sign": {"agree": 2, "disagree": 0}, "on_each_pair's_order": {"agree": 1, "disagree": 0}, "mean_difference": 0.385, "mean_absolute_difference_as_percent_of_the_mean_size": 10.6, "mean_absolute_difference_in_changes_between_members_as_percent_of_their_mean_size": 9.1}}}, {"quantity": "the mean over sites of the formation energy at charge 0, in eV", "methods_and_checks": ["Plane-wave PAW DFT, in periodic amorphous cells of about 72 metal atoms that a learned potential quenched and r²SCAN relaxed. r²SCAN found the structures, and the hybrids are single points there. DD-PBE0 has 1/ε∞ of exact exchange, and HISS is a double range-separated hybrid. \"HSE06, relaxed\" is no single point, but has each structure converged again in HSE06. At each charge DFT relaxed starting structures about the site, and for a full shell that stayed there a learned potential proposed more. The lowest form at the site was taken, which needn't be the lowest in the cell. Where hops were searched, it then settled, step by step, into any lower minimum that it reaches with its electrons kept, either over less than 0.2 eV or, if that minimum is no hop away, by a way no higher than its lowest hop. Values are for the settled form unless they say otherwise. A vacancy lies at that O site of the perfect film which is left over when all O are matched to those by the least movement, so it can move while trapped electrons stay on some of the same metals. An ionised one often settles at another site, and its main level then includes that move. Annealing, which wasn't done, would let an ionised one find lower sites and the glass close up further about it, and so raise its levels. A formation energy has the Fermi level at the conduction edge, counts O from ½O₂ and H from ½H₂ at rest, and has Kumagai and Oba's correction for a charge's images. A level (q/q′) is the Fermi level at which those charges tie. Levels are counted from the same method's conduction edge in the perfect cell, with its atoms at rest, so a negative one is in the gap and a positive one in the band. A site that has no such form, as one that traps nothing, has no value. Two sites of a cell that give the same values, as where they lead to one form, count once. The methods share their sites, so they can agree on a difference that is only the sites' scatter, and the margin is only about one standard error of a difference. From each method's conduction edge, 29 levels lay on average 0.57 eV higher in r²SCAN than in the RPA with G₀W₀'s edge, and 0.40 higher in HSE06 (19 and 14% of G₀W₀'s gap). DD-PBE0's and HISS's differed from the RPA's by 2 and 5% of it (root mean squares), though their gaps are 17% wider. In a larger sample r²SCAN's offset from the RPA was about 60% greater in Ga₂O₃ than in In-rich films, and HSE06's 35% (from seven and eight levels), so both probably understate a fall in levels with Ga. Shallow forms may ionise in a larger cell, and are commonest in films with little Ga. We found no measured thermodynamic level or formation energy of this defect in an amorphous film, so those and their trends with composition are unchecked. In crystalline ZnO, each method makes the vacancy deep, with no stable +1 charge, as is observed. Its filled level's depth there was 32% (1.0 eV) less than its absorption peak's energy in HSE06, which misses our bar of 0.8 eV, and 9 to 11% less in DD-PBE0 and HISS. With no bar set, 53 neutral vacancies' filled levels in amorphous InGaZnO₄ were compared with the mean optical depths of states in two sorts of transistor, which were put down to vacancies only by comparison with DFT. On average HSE06's were 17 and 31% too shallow, DD-PBE0's 36 and 13% too deep, and HISS's within 15%. HSE06's gap of amorphous InGaZnO₄ is 21% under measured ones, and DD-PBE0's and HISS's are 8 to 9% over."], "members": [{"member": "In:Ga:Zn = 1:3:2, cooled at 10 K/ps", "note": "Over 32 of 32 sites, with a standard error of about 0.07.", "r²SCAN": 3.81, "HSE06": 3.63, "DD-PBE0": 3.72, "HISS": 4.07, "HSE06, relaxed": 3.63}, {"member": "In:Ga:Zn = 1:3:6, cooled at 10 K/ps", "note": "Over 32 of 32 sites, with a standard error of about 0.05. At 3 of those 32 sites it rests on a form that is shallow in r²SCAN, with a filled level over the conduction edge or within 0.3 eV of it, and half or more of such forms ionised in a larger cell.", "r²SCAN": 3.81, "HSE06": 3.66, "DD-PBE0": 3.74, "HISS": 4.09, "HSE06, relaxed": 3.65}], "agreement": {"margin": 0.1, "all methods": {"on_each_member's_sign": {"agree": 2, "disagree": 0}, "on_each_pair's_order": {"agree": 0, "disagree": 0, "too_close_to_tell": 1}}, "HSE06 against r²SCAN": {"on_each_member's_sign": {"agree": 2, "disagree": 0}, "on_each_pair's_order": {"agree": 0, "disagree": 0, "too_close_to_tell": 1}, "mean_difference": -0.165, "mean_absolute_difference_as_percent_of_the_mean_size": 4.3, "mean_absolute_difference_in_changes_between_members_as_percent_of_their_mean_size": null}, "DD-PBE0 against r²SCAN": {"on_each_member's_sign": {"agree": 2, "disagree": 0}, "on_each_pair's_order": {"agree": 0, "disagree": 0, "too_close_to_tell": 1}, "mean_difference": -0.08, "mean_absolute_difference_as_percent_of_the_mean_size": 2.1, "mean_absolute_difference_in_changes_between_members_as_percent_of_their_mean_size": null}, "HISS against r²SCAN": {"on_each_member's_sign": {"agree": 2, "disagree": 0}, "on_each_pair's_order": {"agree": 0, "disagree": 0, "too_close_to_tell": 1}, "mean_difference": 0.27, "mean_absolute_difference_as_percent_of_the_mean_size": 7.1, "mean_absolute_difference_in_changes_between_members_as_percent_of_their_mean_size": null}, "HSE06, relaxed against r²SCAN": {"on_each_member's_sign": {"agree": 2, "disagree": 0}, "on_each_pair's_order": {"agree": 0, "disagree": 0, "too_close_to_tell": 1}, "mean_difference": -0.17, "mean_absolute_difference_as_percent_of_the_mean_size": 4.5, "mean_absolute_difference_in_changes_between_members_as_percent_of_their_mean_size": null}}}, {"quantity": "the mean over sites of the trapped electrons' Kohn–Sham level, where it's the highest filled one, at charge 0, from the conduction edge, in eV", "methods_and_checks": ["Plane-wave PAW DFT, in periodic amorphous cells of about 72 metal atoms that a learned potential quenched and r²SCAN relaxed. r²SCAN found the structures, and the hybrids are single points there. DD-PBE0 has 1/ε∞ of exact exchange, and HISS is a double range-separated hybrid. \"HSE06, relaxed\" is no single point, but has each structure converged again in HSE06. At each charge DFT relaxed starting structures about the site, and for a full shell that stayed there a learned potential proposed more. The lowest form at the site was taken, which needn't be the lowest in the cell. Where hops were searched, it then settled, step by step, into any lower minimum that it reaches with its electrons kept, either over less than 0.2 eV or, if that minimum is no hop away, by a way no higher than its lowest hop. Values are for the settled form unless they say otherwise. A vacancy lies at that O site of the perfect film which is left over when all O are matched to those by the least movement, so it can move while trapped electrons stay on some of the same metals. An ionised one often settles at another site, and its main level then includes that move. Annealing, which wasn't done, would let an ionised one find lower sites and the glass close up further about it, and so raise its levels. A formation energy has the Fermi level at the conduction edge, counts O from ½O₂ and H from ½H₂ at rest, and has Kumagai and Oba's correction for a charge's images. A level (q/q′) is the Fermi level at which those charges tie. Levels are counted from the same method's conduction edge in the perfect cell, with its atoms at rest, so a negative one is in the gap and a positive one in the band. A site that has no such form, as one that traps nothing, has no value. Two sites of a cell that give the same values, as where they lead to one form, count once. The methods share their sites, so they can agree on a difference that is only the sites' scatter, and the margin is only about one standard error of a difference. From each method's conduction edge, 29 levels lay on average 0.57 eV higher in r²SCAN than in the RPA with G₀W₀'s edge, and 0.40 higher in HSE06 (19 and 14% of G₀W₀'s gap). DD-PBE0's and HISS's differed from the RPA's by 2 and 5% of it (root mean squares), though their gaps are 17% wider. In a larger sample r²SCAN's offset from the RPA was about 60% greater in Ga₂O₃ than in In-rich films, and HSE06's 35% (from seven and eight levels), so both probably understate a fall in levels with Ga. Shallow forms may ionise in a larger cell, and are commonest in films with little Ga. We found no measured thermodynamic level or formation energy of this defect in an amorphous film, so those and their trends with composition are unchecked. In crystalline ZnO, each method makes the vacancy deep, with no stable +1 charge, as is observed. Its filled level's depth there was 32% (1.0 eV) less than its absorption peak's energy in HSE06, which misses our bar of 0.8 eV, and 9 to 11% less in DD-PBE0 and HISS. With no bar set, 53 neutral vacancies' filled levels in amorphous InGaZnO₄ were compared with the mean optical depths of states in two sorts of transistor, which were put down to vacancies only by comparison with DFT. On average HSE06's were 17 and 31% too shallow, DD-PBE0's 36 and 13% too deep, and HISS's within 15%. HSE06's gap of amorphous InGaZnO₄ is 21% under measured ones, and DD-PBE0's and HISS's are 8 to 9% over."], "members": [{"member": "In:Ga:Zn = 1:3:2, cooled at 10 K/ps", "note": "Over 29 of 32 sites, with a standard error of about 0.05. It leaves out any site whose level is buried in the valence band in one of these methods, and so may be too shallow.", "r²SCAN": -1.17, "HSE06": -1.87, "DD-PBE0": -2.88, "HISS": -2.47, "HSE06, relaxed": -1.9}, {"member": "In:Ga:Zn = 1:3:6, cooled at 10 K/ps", "note": "Over 31 of 32 sites, with a standard error of about 0.08. It leaves out any site whose level is buried in the valence band in one of these methods, and so may be too shallow. At 3 of those 31 sites it rests on a form that is shallow in r²SCAN, with a filled level over the conduction edge or within 0.3 eV of it, and half or more of such forms ionised in a larger cell.", "r²SCAN": -0.99, "HSE06": -1.7, "DD-PBE0": -2.65, "HISS": -2.26, "HSE06, relaxed": -1.71}], "agreement": {"margin": 0.11, "all methods": {"on_each_member's_sign": {"agree": 2, "disagree": 0}, "on_each_pair's_order": {"agree": 1, "disagree": 0}}, "HSE06 against r²SCAN": {"on_each_member's_sign": {"agree": 2, "disagree": 0}, "on_each_pair's_order": {"agree": 1, "disagree": 0}, "mean_difference": -0.705, "mean_absolute_difference_as_percent_of_the_mean_size": 65.3, "mean_absolute_difference_in_changes_between_members_as_percent_of_their_mean_size": 5.6}, "DD-PBE0 against r²SCAN": {"on_each_member's_sign": {"agree": 2, "disagree": 0}, "on_each_pair's_order": {"agree": 1, "disagree": 0}, "mean_difference": -1.69, "mean_absolute_difference_as_percent_of_the_mean_size": 156.0, "mean_absolute_difference_in_changes_between_members_as_percent_of_their_mean_size": 27.8}, "HISS against r²SCAN": {"on_each_member's_sign": {"agree": 2, "disagree": 0}, "on_each_pair's_order": {"agree": 1, "disagree": 0}, "mean_difference": -1.29, "mean_absolute_difference_as_percent_of_the_mean_size": 119.0, "mean_absolute_difference_in_changes_between_members_as_percent_of_their_mean_size": 16.7}, "HSE06, relaxed against r²SCAN": {"on_each_member's_sign": {"agree": 2, "disagree": 0}, "on_each_pair's_order": {"agree": 1, "disagree": 0}, "mean_difference": -0.725, "mean_absolute_difference_as_percent_of_the_mean_size": 67.1, "mean_absolute_difference_in_changes_between_members_as_percent_of_their_mean_size": 5.6}}}, {"quantity": "the mean over sites of the barrier of the lowest hop found at charge +2 (the vacancy moves), in eV", "methods_and_checks": ["Plane-wave PAW DFT, in periodic amorphous cells of about 72 metal atoms that a learned potential quenched and r²SCAN relaxed. r²SCAN found the structures, and the hybrids are single points there. DD-PBE0 has 1/ε∞ of exact exchange, and HISS is a double range-separated hybrid. \"HSE06, relaxed\" is no single point, but has each structure converged again in HSE06. At each charge DFT relaxed starting structures about the site, and for a full shell that stayed there a learned potential proposed more. The lowest form at the site was taken, which needn't be the lowest in the cell. Where hops were searched, it then settled, step by step, into any lower minimum that it reaches with its electrons kept, either over less than 0.2 eV or, if that minimum is no hop away, by a way no higher than its lowest hop. Values are for the settled form unless they say otherwise. A vacancy lies at that O site of the perfect film which is left over when all O are matched to those by the least movement, so it can move while trapped electrons stay on some of the same metals. An ionised one often settles at another site, and its main level then includes that move. Annealing, which wasn't done, would let an ionised one find lower sites and the glass close up further about it, and so raise its levels. A hop moves an O or H by over 1.5 Å to another site, or changes what an H is bonded to. It keeps any trapped electrons at every minimum and saddle on its way, and in r²SCAN has a barrier back of at least 0.15 eV. Its barrier is r²SCAN's highest saddle over the start, with no zero-point energy or correction for images. Where it has several, those within 0.1 eV of that one were tested too, and some lower ones, as where its prefactor is large. Its rate adds the waiting time over any of them that lengthens the wait by a quarter or more in some method. An untested one may still be the slowest. A rate is along that one way, and counts no time in any minimum but the start. A hop's end may fall further. A single hop may be undone, so these aren't the activation energies of diffusion. A hop is a site's lowest of its sort in r²SCAN, even where the defect would sooner ionise. A site has no value where none of that sort was converged, and may have none where its search suggests a lower one, so those that have one needn't be typical. Nor has it one in a method in which the hop is shallow, with a filled level at its start or a counted saddle over the conduction edge or within 0.3 eV of it. Two sites of a cell that give the same values, as where they lead to one form, count once. The methods share their sites, so they can agree on a difference that is only the sites' scatter, and the margin is only about one standard error of a difference. Against the RPA at the same structures, 36 barriers of defects with H were on average 12% lower in r²SCAN, and 7 to 8% in HSE06 and DD-PBE0, while HISS's scattered by 12%. For 24 of bare vacancies, the root mean square difference was 5% in HSE06 and DD-PBE0, 10% in r²SCAN and 14% in HISS. Converged again in cells eight times as large, in r²SCAN at the lower cutoff, 61 barriers moved by 0.10 eV (root mean square; 12% of their mean), and most where the defect rearranges the film widely. Nine more had saddles whose filled level lay over r²SCAN's conduction edge or within 0.3 eV of it, and at least four of those ionised. Even with their electrons kept at the defect, the nine fell by 25% on average (17% in HSE06 at those structures), and two by over 75%. We found no measured barrier or rate that is known to be this defect's, so these values are unchecked. Models of films' anneals and transistors' drift that were built on like calculations have missed their tests against measurements."], "members": [{"member": "In:Ga:Zn = 1:3:2, cooled at 10 K/ps", "note": "Over 31 of 32 sites, with a standard error of about 0.05.", "r²SCAN": 0.59, "HSE06": 0.61, "DD-PBE0": 0.63, "HISS": 0.67, "HSE06, relaxed": 0.61}, {"member": "In:Ga:Zn = 1:3:6, cooled at 10 K/ps", "note": "Over 27 of 32 sites, with a standard error of about 0.05.", "r²SCAN": 0.67, "HSE06": 0.71, "DD-PBE0": 0.73, "HISS": 0.79, "HSE06, relaxed": 0.71}], "agreement": {"margin": 0.08, "all methods": {"on_each_member's_sign": {"agree": 2, "disagree": 0}, "on_each_pair's_order": {"agree": 0, "disagree": 0, "too_close_to_tell": 1}}, "HSE06 against r²SCAN": {"on_each_member's_sign": {"agree": 2, "disagree": 0}, "on_each_pair's_order": {"agree": 0, "disagree": 0, "too_close_to_tell": 1}, "mean_difference": 0.03, "mean_absolute_difference_as_percent_of_the_mean_size": 4.8, "mean_absolute_difference_in_changes_between_members_as_percent_of_their_mean_size": 25.0}, "DD-PBE0 against r²SCAN": {"on_each_member's_sign": {"agree": 2, "disagree": 0}, "on_each_pair's_order": {"agree": 0, "disagree": 0, "too_close_to_tell": 1}, "mean_difference": 0.05, "mean_absolute_difference_as_percent_of_the_mean_size": 7.9, "mean_absolute_difference_in_changes_between_members_as_percent_of_their_mean_size": 25.0}, "HISS against r²SCAN": {"on_each_member's_sign": {"agree": 2, "disagree": 0}, "on_each_pair's_order": {"agree": 0, "disagree": 0, "too_close_to_tell": 1}, "mean_difference": 0.1, "mean_absolute_difference_as_percent_of_the_mean_size": 15.9, "mean_absolute_difference_in_changes_between_members_as_percent_of_their_mean_size": 50.0}, "HSE06, relaxed against r²SCAN": {"on_each_member's_sign": {"agree": 2, "disagree": 0}, "on_each_pair's_order": {"agree": 0, "disagree": 0, "too_close_to_tell": 1}, "mean_difference": 0.03, "mean_absolute_difference_as_percent_of_the_mean_size": 4.8, "mean_absolute_difference_in_changes_between_members_as_percent_of_their_mean_size": 25.0}}}, {"quantity": "the mean over sites of log10 of the rate per second of the lowest hop found at charge +2 (the vacancy moves), at 400 °C", "methods_and_checks": ["Plane-wave PAW DFT, in periodic amorphous cells of about 72 metal atoms that a learned potential quenched and r²SCAN relaxed. r²SCAN found the structures, and the hybrids are single points there. DD-PBE0 has 1/ε∞ of exact exchange, and HISS is a double range-separated hybrid. \"HSE06, relaxed\" is no single point, but has each structure converged again in HSE06. At each charge DFT relaxed starting structures about the site, and for a full shell that stayed there a learned potential proposed more. The lowest form at the site was taken, which needn't be the lowest in the cell. Where hops were searched, it then settled, step by step, into any lower minimum that it reaches with its electrons kept, either over less than 0.2 eV or, if that minimum is no hop away, by a way no higher than its lowest hop. Values are for the settled form unless they say otherwise. A vacancy lies at that O site of the perfect film which is left over when all O are matched to those by the least movement, so it can move while trapped electrons stay on some of the same metals. An ionised one often settles at another site, and its main level then includes that move. Annealing, which wasn't done, would let an ionised one find lower sites and the glass close up further about it, and so raise its levels. A hop moves an O or H by over 1.5 Å to another site, or changes what an H is bonded to. It keeps any trapped electrons at every minimum and saddle on its way, and in r²SCAN has a barrier back of at least 0.15 eV. Its barrier is r²SCAN's highest saddle over the start, with no zero-point energy or correction for images. Where it has several, those within 0.1 eV of that one were tested too, and some lower ones, as where its prefactor is large. Its rate adds the waiting time over any of them that lengthens the wait by a quarter or more in some method. An untested one may still be the slowest. A rate is along that one way, and counts no time in any minimum but the start. A hop's end may fall further. A single hop may be undone, so these aren't the activation energies of diffusion. A hop is a site's lowest of its sort in r²SCAN, even where the defect would sooner ionise. A site has no value where none of that sort was converged, and may have none where its search suggests a lower one, so those that have one needn't be typical. Nor has it one in a method in which the hop is shallow, with a filled level at its start or a counted saddle over the conduction edge or within 0.3 eV of it. Rates are from harmonic transition-state theory with quantum modes and no thermal expansion, times Skodje and Truhlar's tunnelling factor for a parabolic barrier. A prefactor is one saddle's rate divided by exp(−barrier/kT), so it includes the zero-point energy, which the barrier leaves out. Every method's rate has r²SCAN's prefactor, in which any other mode within 15 cm⁻¹ of zero counts as 15. Two sites of a cell that give the same values, as where they lead to one form, count once. The methods share their sites, so they can agree on a difference that is only the sites' scatter, and the margin is only about one standard error of a difference. Against the RPA at the same structures, 36 barriers of defects with H were on average 12% lower in r²SCAN, and 7 to 8% in HSE06 and DD-PBE0, while HISS's scattered by 12%. For 24 of bare vacancies, the root mean square difference was 5% in HSE06 and DD-PBE0, 10% in r²SCAN and 14% in HISS. Converged again in cells eight times as large, in r²SCAN at the lower cutoff, 61 barriers moved by 0.10 eV (root mean square; 12% of their mean), and most where the defect rearranges the film widely. Nine more had saddles whose filled level lay over r²SCAN's conduction edge or within 0.3 eV of it, and at least four of those ionised. Even with their electrons kept at the defect, the nine fell by 25% on average (17% in HSE06 at those structures), and two by over 75%. We found no measured barrier or rate that is known to be this defect's, so these values are unchecked. Models of films' anneals and transistors' drift that were built on like calculations have missed their tests against measurements."], "members": [{"member": "In:Ga:Zn = 1:3:2, cooled at 10 K/ps", "note": "Over 31 of 32 sites, with a standard error of about 0.38. At 1 of the 32 sites the hop is too fast for the theory in some method, and the mean takes its formula's rate all the same, up to kT/h.", "r²SCAN": 8.4, "HSE06": 8.2, "DD-PBE0": 8.1, "HISS": 7.8, "HSE06, relaxed": 8.3}, {"member": "In:Ga:Zn = 1:3:6, cooled at 10 K/ps", "note": "Over 27 of 32 sites, with a standard error of about 0.39.", "r²SCAN": 8.1, "HSE06": 7.8, "DD-PBE0": 7.7, "HISS": 7.2, "HSE06, relaxed": 7.8}], "agreement": {"margin": 0.56, "all methods": {"on_each_member's_sign": {"agree": 2, "disagree": 0}, "on_each_pair's_order": {"agree": 0, "disagree": 0, "too_close_to_tell": 1}}, "HSE06 against r²SCAN": {"on_each_member's_sign": {"agree": 2, "disagree": 0}, "on_each_pair's_order": {"agree": 0, "disagree": 0, "too_close_to_tell": 1}, "mean_difference": -0.25, "mean_absolute_difference_as_percent_of_the_mean_size": 3.0, "mean_absolute_difference_in_changes_between_members_as_percent_of_their_mean_size": null}, "DD-PBE0 against r²SCAN": {"on_each_member's_sign": {"agree": 2, "disagree": 0}, "on_each_pair's_order": {"agree": 0, "disagree": 0, "too_close_to_tell": 1}, "mean_difference": -0.35, "mean_absolute_difference_as_percent_of_the_mean_size": 4.2, "mean_absolute_difference_in_changes_between_members_as_percent_of_their_mean_size": null}, "HISS against r²SCAN": {"on_each_member's_sign": {"agree": 2, "disagree": 0}, "on_each_pair's_order": {"agree": 0, "disagree": 0, "too_close_to_tell": 1}, "mean_difference": -0.75, "mean_absolute_difference_as_percent_of_the_mean_size": 9.1, "mean_absolute_difference_in_changes_between_members_as_percent_of_their_mean_size": null}, "HSE06, relaxed against r²SCAN": {"on_each_member's_sign": {"agree": 2, "disagree": 0}, "on_each_pair's_order": {"agree": 0, "disagree": 0, "too_close_to_tell": 1}, "mean_difference": -0.2, "mean_absolute_difference_as_percent_of_the_mean_size": 2.4, "mean_absolute_difference_in_changes_between_members_as_percent_of_their_mean_size": null}}}, {"quantity": "the mean over sites of the barrier of the lowest hop found at charge 0 (the vacancy moves), in eV", "methods_and_checks": ["Plane-wave PAW DFT, in periodic amorphous cells of about 72 metal atoms that a learned potential quenched and r²SCAN relaxed. r²SCAN found the structures, and the hybrids are single points there. DD-PBE0 has 1/ε∞ of exact exchange, and HISS is a double range-separated hybrid. \"HSE06, relaxed\" is no single point, but has each structure converged again in HSE06. At each charge DFT relaxed starting structures about the site, and for a full shell that stayed there a learned potential proposed more. The lowest form at the site was taken, which needn't be the lowest in the cell. Where hops were searched, it then settled, step by step, into any lower minimum that it reaches with its electrons kept, either over less than 0.2 eV or, if that minimum is no hop away, by a way no higher than its lowest hop. Values are for the settled form unless they say otherwise. A vacancy lies at that O site of the perfect film which is left over when all O are matched to those by the least movement, so it can move while trapped electrons stay on some of the same metals. An ionised one often settles at another site, and its main level then includes that move. Annealing, which wasn't done, would let an ionised one find lower sites and the glass close up further about it, and so raise its levels. A hop moves an O or H by over 1.5 Å to another site, or changes what an H is bonded to. It keeps any trapped electrons at every minimum and saddle on its way, and in r²SCAN has a barrier back of at least 0.15 eV. Its barrier is r²SCAN's highest saddle over the start, with no zero-point energy or correction for images. Where it has several, those within 0.1 eV of that one were tested too, and some lower ones, as where its prefactor is large. Its rate adds the waiting time over any of them that lengthens the wait by a quarter or more in some method. An untested one may still be the slowest. A rate is along that one way, and counts no time in any minimum but the start. A hop's end may fall further. A single hop may be undone, so these aren't the activation energies of diffusion. A hop is a site's lowest of its sort in r²SCAN, even where the defect would sooner ionise. A site has no value where none of that sort was converged, and may have none where its search suggests a lower one, so those that have one needn't be typical. Nor has it one in a method in which the hop is shallow, with a filled level at its start or a counted saddle over the conduction edge or within 0.3 eV of it. Two sites of a cell that give the same values, as where they lead to one form, count once. The methods share their sites, so they can agree on a difference that is only the sites' scatter, and the margin is only about one standard error of a difference. Against the RPA at the same structures, 36 barriers of defects with H were on average 12% lower in r²SCAN, and 7 to 8% in HSE06 and DD-PBE0, while HISS's scattered by 12%. For 24 of bare vacancies, the root mean square difference was 5% in HSE06 and DD-PBE0, 10% in r²SCAN and 14% in HISS. Converged again in cells eight times as large, in r²SCAN at the lower cutoff, 61 barriers moved by 0.10 eV (root mean square; 12% of their mean), and most where the defect rearranges the film widely. Nine more had saddles whose filled level lay over r²SCAN's conduction edge or within 0.3 eV of it, and at least four of those ionised. Even with their electrons kept at the defect, the nine fell by 25% on average (17% in HSE06 at those structures), and two by over 75%. We found no measured barrier or rate that is known to be this defect's, so these values are unchecked. Models of films' anneals and transistors' drift that were built on like calculations have missed their tests against measurements."], "members": [{"member": "In:Ga:Zn = 1:3:2, cooled at 10 K/ps", "note": "Over 21 of 32 sites, with a standard error of about 0.10. In r²SCAN the defect would probably ionise first at 10 of them, and the hop is shallow at 6 of them, where a larger cell would probably lower its barrier.", "DD-PBE0": 1.49, "HISS": 1.64, "HSE06, relaxed": 1.4}, {"member": "In:Ga:Zn = 1:3:6, cooled at 10 K/ps", "note": "Over 26 of 32 sites, with a standard error of about 0.15. In r²SCAN the defect would probably ionise first at 23 of them, and the hop is shallow at 20 of them, where a larger cell would probably lower its barrier.", "DD-PBE0": 1.86}]}, {"quantity": "the mean over sites of log10 of the rate per second of the lowest hop found at charge 0 (the vacancy moves), at 400 °C", "methods_and_checks": ["Plane-wave PAW DFT, in periodic amorphous cells of about 72 metal atoms that a learned potential quenched and r²SCAN relaxed. r²SCAN found the structures, and the hybrids are single points there. DD-PBE0 has 1/ε∞ of exact exchange, and HISS is a double range-separated hybrid. \"HSE06, relaxed\" is no single point, but has each structure converged again in HSE06. At each charge DFT relaxed starting structures about the site, and for a full shell that stayed there a learned potential proposed more. The lowest form at the site was taken, which needn't be the lowest in the cell. Where hops were searched, it then settled, step by step, into any lower minimum that it reaches with its electrons kept, either over less than 0.2 eV or, if that minimum is no hop away, by a way no higher than its lowest hop. Values are for the settled form unless they say otherwise. A vacancy lies at that O site of the perfect film which is left over when all O are matched to those by the least movement, so it can move while trapped electrons stay on some of the same metals. An ionised one often settles at another site, and its main level then includes that move. Annealing, which wasn't done, would let an ionised one find lower sites and the glass close up further about it, and so raise its levels. A hop moves an O or H by over 1.5 Å to another site, or changes what an H is bonded to. It keeps any trapped electrons at every minimum and saddle on its way, and in r²SCAN has a barrier back of at least 0.15 eV. Its barrier is r²SCAN's highest saddle over the start, with no zero-point energy or correction for images. Where it has several, those within 0.1 eV of that one were tested too, and some lower ones, as where its prefactor is large. Its rate adds the waiting time over any of them that lengthens the wait by a quarter or more in some method. An untested one may still be the slowest. A rate is along that one way, and counts no time in any minimum but the start. A hop's end may fall further. A single hop may be undone, so these aren't the activation energies of diffusion. A hop is a site's lowest of its sort in r²SCAN, even where the defect would sooner ionise. A site has no value where none of that sort was converged, and may have none where its search suggests a lower one, so those that have one needn't be typical. Nor has it one in a method in which the hop is shallow, with a filled level at its start or a counted saddle over the conduction edge or within 0.3 eV of it. Rates are from harmonic transition-state theory with quantum modes and no thermal expansion, times Skodje and Truhlar's tunnelling factor for a parabolic barrier. A prefactor is one saddle's rate divided by exp(−barrier/kT), so it includes the zero-point energy, which the barrier leaves out. Every method's rate has r²SCAN's prefactor, in which any other mode within 15 cm⁻¹ of zero counts as 15. Two sites of a cell that give the same values, as where they lead to one form, count once. The methods share their sites, so they can agree on a difference that is only the sites' scatter, and the margin is only about one standard error of a difference. Against the RPA at the same structures, 36 barriers of defects with H were on average 12% lower in r²SCAN, and 7 to 8% in HSE06 and DD-PBE0, while HISS's scattered by 12%. For 24 of bare vacancies, the root mean square difference was 5% in HSE06 and DD-PBE0, 10% in r²SCAN and 14% in HISS. Converged again in cells eight times as large, in r²SCAN at the lower cutoff, 61 barriers moved by 0.10 eV (root mean square; 12% of their mean), and most where the defect rearranges the film widely. Nine more had saddles whose filled level lay over r²SCAN's conduction edge or within 0.3 eV of it, and at least four of those ionised. Even with their electrons kept at the defect, the nine fell by 25% on average (17% in HSE06 at those structures), and two by over 75%. We found no measured barrier or rate that is known to be this defect's, so these values are unchecked. Models of films' anneals and transistors' drift that were built on like calculations have missed their tests against measurements."], "members": [{"member": "In:Ga:Zn = 1:3:2, cooled at 10 K/ps", "note": "Over 21 of 32 sites, with a standard error of about 0.66. In r²SCAN the defect would probably ionise first at 10 of them, and the hop is shallow at 6 of them, where a larger cell would probably lower its barrier.", "DD-PBE0": 2.6, "HISS": 1.5, "HSE06, relaxed": 3.3}, {"member": "In:Ga:Zn = 1:3:6, cooled at 10 K/ps", "note": "Over 26 of 32 sites, with a standard error of about 1.02. In r²SCAN the defect would probably ionise first at 23 of them, and the hop is shallow at 20 of them, where a larger cell would probably lower its barrier.", "DD-PBE0": 0.3}]}]}